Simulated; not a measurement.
{"formula": "AgTaS3", "space_group": "Cmcm", "property": "surface energy and work function", "of": {"face": "(0 1 1)", "termination": "S, with S at 0.75 Å beneath it as cut"}, "method": {"name": "r²SCAN on a slab", "program": "dft", "known_error": "In our r²SCAN tests, work functions were 0.2 eV too low on average and up to 0.7 (37 faces of 16 crystals), and five elements' mean surface energies within 21% of measurement; compounds' are untested."}, "notes": ["The surface stress is rough: in our test on one face of a metal, it went from 0.8 to 1.9 N/m with the mesh and the thickness.", "The cut isn't flat, but goes round some atoms.", "The cut breaks 11.0 Ag–S (2.44 to 3.03 Å) and 7.3 Ta–S (2.65 Å) bonds per nm², for the two new faces together.", "The slab is bare and stoichiometric. A learned potential (PET-OMat) chose its cut and starting positions, from which r²SCAN relaxed it. A reconstruction may have been missed, and no other thickness was tried.", "The values leave out spin–orbit coupling.", "The remaining notes are on the crystal's structure and ground state.", "A real form can lie above another if it is made at high pressure or temperature. DFT can also misrank two forms, as r²SCAN puts rutile above anatase, and hcp Co above bcc.", "r²SCAN puts Cu's and Ag's filled d levels too high, so such a compound's gap is typically 0.6 to 1.1 eV too narrow, and can close."], "caution": "Some of these results are doubtful; see the notes after them.", "structure": {"cell": {"a": 3.387, "b": 14.139, "c": 7.781}, "sites": [["Ag", "4a", 0, 0, 0], ["Ta", "4c", 0, 0.2627, 0.25], ["S", "4c", 0, 0.8962, 0.25], ["S", "8f", 0, 0.3266, 0.5707]], "relaxed_in": "r²SCAN", "starting_structure": "a measured one from the Crystallography Open Database", "slab": {"atoms": 40, "thickness_A": 13.6, "surface_cell": {"a": 3.39, "b": 16.14, "gamma": 90.0}}}, "values": {"surface_energy_J_per_m2": 0.3, "work_function_eV": null, "tensile_surface_stress_averaged_over_directions_N_per_m": 1.6, "outer_atoms_move_out_from_slab_middle_A": {"S": -0.1}}, "ground_state": {"method": "r²SCAN", "program": "dft", "energy_above_hull_meV_per_atom": 11, "magnetic_order": "none"}, "notes_on_the_results": {"notes": ["The crystal has next to no gap, but the slab has one of 0.59 eV, and its Fermi level is taken at the middle of that. So its levels are unreliable, and aren't given as values.", "Relaxing moves Ag atoms by up to 1.2 Å, so the values are of a face that has rearranged, and may no longer end as it was cut.", "The atoms of so soft a crystal can stay where the learned potential left them, with forces under the limit, so the outer atoms' moves are unsure.", "The remaining notes are on the crystal's structure and ground state.", "The crystal lies 11 meV per atom above another structure of this formula, one from our own calculations in space group P-1."]}, "run_times": {"this_property": ["The learned potential PET-OMat, first guess at the structure, which DFT may not use (10 atoms): 9 s on 4 vCPUs (AMD EPYC).", "The learned potential PET-OMat, screening and relaxations of candidate slabs, 3 runs (at most 112 atoms): from 80 s (1 face) to 5.7 min (14 faces) on 16 vCPUs, summing to 8.9 min.", "r²SCAN relaxation in a fixed cell, 3 runs (cell with vacuum): from 52 s (40 atoms, 33 k-points, 6 steps) to 2.4 min (60 atoms, 24 k-points, 8 steps) on 16 vCPUs (AMD EPYC), summing to 4.4 min.", "r²SCAN single point, 6 runs: from 24 s (20 atoms, 576 k-points) to 1.7 min (60 atoms, 48 k-points, cell with vacuum) on 16 vCPUs (AMD EPYC), summing to 5.9 min.", "r²SCAN single point with band energies, 2 runs (40 atoms, 64 k-points, cell with vacuum): 74 s (bands at 20 k-points) and 77 s (bands at 23 k-points) on 16 vCPUs (AMD EPYC).", "Together these used 5.8 vCPU-hours.", "These runs were for 3 cuts of its faces together."]}}